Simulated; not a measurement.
{"formula": "LaCuGa11", "space_group": "C2/m", "property": "orbital make-up of the electronic states", "method": {"name": "r²SCAN, with Löwdin's projections of the states", "program": "our DFT code", "known_error": "In our tests on 61 crystals, our DFT code and VASP agreed within 0.05 eV on a centre and 1 point on a share nine times in ten, but another choice of orbitals often changes a share by 10 to 60% of itself, and typically moves a centre by 0.1 eV, or by 0.3 for an early metal's d and 0.7 for a metal's p."}, "notes": ["Our DFT code projects the states on free atoms' orbitals, made orthogonal by Löwdin's method, and our own script averages over energy, so counts and shares are approximate.", "A shell's centre is the mean energy of the middle 80% of its filled states, over all its element's atoms, and its marks are the means around their 10% and 90% points. Its count includes its share of the bonds, so a formally empty shell has one too.", "Energies are from the Fermi level, and states are counted down to −12 eV, or −17 for La 5d, Ga 4s and Ga 4p. A shell may have gaps between its marks, so its centre is a mean and needn't be a level. Weight in a distant band can pull a mark far out, and the centre too.", "Densities of states are of both spins, and are converged to about 5%, except beside narrow peaks and in dips. Those at the Fermi level are averaged over about 0.1 eV, so beside a steep edge they take in its tail.", "The rest of the states lies in shells that aren't named, such as most elements' outer s, or in no orbital, as between the atoms. Most metals' empty p shells aren't projected on, so their neighbours' counts and shares take in part of that weight.", "The d shell of La is wide enough to take in part of the neighbours' states, so its weight in the filled states and at the Fermi level can be too high.", "The f shell of La is empty in the free atom, so its count is mixed in from other states, and its weight in the filled states and at the Fermi level depends much on the projection."], "values": {"filled_shells": {"La 5d": {"electrons_per_atom": 2.1, "centre_eV": -2.73, "lower_mark_eV": -7.4, "upper_mark_eV": -0.5}, "La 4f": {"electrons_per_atom": 0.2, "centre_eV": -1.19, "lower_mark_eV": -4.2, "upper_mark_eV": -0.1}, "Cu 3d": {"electrons_per_atom": 9.7, "centre_eV": -3.8, "lower_mark_eV": -5.0, "upper_mark_eV": -2.7}, "Ga 4s": {"electrons_per_atom": 1.1, "centre_eV": -5.83, "lower_mark_eV": -10.3, "upper_mark_eV": -1.2}, "Ga 4p": {"electrons_per_atom": 1.9, "centre_eV": -4.24, "lower_mark_eV": -9.3, "upper_mark_eV": -0.8}}, "states_at_the_fermi_level_per_eV_per_atom": 0.39, "mean_states_per_eV_per_atom_in_ranges_from_the_fermi_level": {"−1.5 to 0 eV": 0.34, "−0.3 to 0 eV": 0.35, "0 to 0.3 eV": 0.36, "0 to 1.5 eV": 0.44}, "shares_at_the_fermi_level_percent": {"Ga 4p": 54, "Ga 4s": 24, "La 5d": 11, "La 4f": 4, "Cu 3d": 2, "the rest": 5}, "states_at_the_fermi_level_per_eV_per_atom_of_its_element": {"La 5d": 0.57, "La 4f": 0.2, "Cu 3d": 0.11, "Ga 4s": 0.11, "Ga 4p": 0.25}}, "structure": {"cell": {"a": 5.235, "b": 12.2, "c": 7.726, "beta": 105.99}, "sites": [["La", "2a", 0, 0, 0], ["Cu", "2d", 0, 0.5, 0.5], ["Ga", "2c", 0, 0, 0.5], ["Ga", "4e", 0.25, 0.25, 0], ["Ga", "8j", 0.1207, 0.3902, 0.2368], ["Ga", "8j", 0.2085, 0.1742, 0.3671]], "relaxed_in": "r²SCAN", "starting_structure": "a calculated one from the Alexandria database"}, "ground_state": {"method": "r²SCAN", "program": "our DFT code", "energy_above_hull_meV_per_atom": 148, "magnetic_order": "none"}, "notes_on_the_results": {"notes": ["Within 1.5 eV of the Fermi level the density of states, per eV and atom and averaged over about 0.1 eV, is highest (0.65) at the upper end of that range. Within 1.5 eV of the Fermi level it is lowest (0.33) at −0.90 eV."]}, "run_times": {"this_property": ["Our DFT code, r²SCAN single point with density of states (13 atoms, 320 k-points, 1,764-point k-mesh for the density of states): 2.3 min on 16 vCPUs (Intel Xeon)."]}}